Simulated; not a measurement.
{"material": "amorphous SiO₂/largely crystalline HfO₂ with an oxide layer of 75% Sm and 25% Zr", "family": "dipole layers between amorphous silica and largely crystalline hafnia", "design": {"dopant": "Zr", "codopant": "Sm", "share": 75}, "added_cations_1e14_per_cm2": {"Sm": 5.44, "Zr": 1.81}, "method": "Learned potentials made this structure. NEP89 quenched the two films, and PET-MAD relaxed them, and then, with every mass set to 25 u, melted the middle of the stack at 5000 K, held it at 3200 K for 4.5 ps, cooled it to 1400 K in 9 ps and then to 100 K, and relaxed it. r²SCAN in our DFT code at 500 eV (PAW, Γ point, dipole correction) then relaxed it for up to 12 steps, towards 0.12 eV/Å. Atoms tagged 0 stayed where the potentials put them, and those tagged 2 moved as one body. The undoped stacks' and crystalline oxides' values were calculated beforehand in our DFT code, with the same PAW files. A threshold shift is the vacuum step of a blank, which is the same stack with a layer of HfO₂, less this stack's. The learned potential is poor for open 4f shells, so it melted Y in place of Sm, and only the DFT relaxation tells the two apart. There Sm is trivalent, with its 4f electrons held in the core, so their levels are left out of the gap.", "check_against_measurements": "This method missed its check: for six elements, differences between mean shifts were 0.32 V off, where 0.25 was allowed and predicting no change gives 0.44. That supports a large change's direction, and not its size. The other quantities are unchecked. No measured shift was compared for Sm. No measured shift was compared for Zr.", "limits": "There is no silicon channel, gate metal or fixed charge, and the layer was put at the interface by hand. The potentials have no explicit long-range electrostatics. PET-MAD's energies favour large dipoles more than r²SCAN's do, so it probably exaggerates differences between layers. The slab's free faces can set its gap. The melt's height is fixed by an assumed volume for each oxide, which the added thickness mostly repeats.", "note": "This is one small glass. Its step scatters from glass to glass by 0.6 to 1.2 V, depending on the layer, so only the mean of many is a prediction. A state's shares are as our DFT code divides it among the atoms, and another division would give other shares.", "caution": "Some of these results are doubtful; see the notes after them.", "zero_of_the_shifts": "The blank only adds HfO₂ to HfO₂, which should shift nothing, yet its vacuum step lies 0.26 ± 0.05 V from that of the stack with no layer, for an unknown cause. So the zero of these shifts is unsure by about that much, and those from the blank were mostly more negative than the measured ones.", "threshold_shift_of_all_cells_V": {"mean": -0.406, "standard_error": 0.067, "cells": 128, "mean_from_the_stack_with_no_layer": -0.142}, "r2SCAN": {"vacuum_step_hafnia_less_silica_eV": 0.322, "slab_gap_eV": 3.618, "highest_filled_state_shares": {"O": 0.95, "Si": 0.0, "Hf": 0.05, "Sm": 0.0, "Zr": 0.0}, "lowest_empty_state_shares": {"O": 0.6, "Si": 0.16, "Hf": 0.02, "Sm": 0.13, "Zr": 0.09}, "threshold_shift_V": -1.841, "largest_force_left_eV_per_angstrom": 0.074, "dopants": {"Sm": {"effective_coordination_number": 5.49, "oxygen_bond_angstrom": 2.326, "share_of_its_oxygens_on_Si": 0.41, "share_of_its_oxygens_on_Hf": 0.62}, "Zr": {"effective_coordination_number": 4.86, "oxygen_bond_angstrom": 2.085, "share_of_its_oxygens_on_Si": 0.33, "share_of_its_oxygens_on_Hf": 0.67}}, "Si_O_Si_bridges": 42, "oxygens_on_one_Si": 12, "O_O_bonds": 0}, "structure_from_the_learned_potentials": {"cell_angstrom": [10.5, 10.5, 30.0], "elements": "O Si O Si O O O Si O O Si Si O O Si Si O Si O Si O O O O O O Si O O Si Si O Si O O O O O O O O O Si O Si Si Si Si O O O O O O O O Si Si O O O O Si Si O O Si O O O O Si O O Hf O Hf O O O O O O O Hf Hf O Hf O O O O O O O O O O O Hf O Hf O O O Hf Hf O Hf O Hf O O O O Hf O O O O O Hf Hf Hf O Hf O Hf O O O O O Hf Hf O Hf Hf Hf O Hf O Hf O Sm O O Sm O O O Zr O Sm O Sm O O O Zr O Sm Sm O O", "tags": "100110101110011100010110001110011100100000011001011110001000101100111110121121111111111222122111222222212111222122212121222111112221211222211122111111111111111111111", "positions_angstrom": [[4.271, 3.212, 11.812], [8.084, 5.656, 6.875], [2.458, 1.23, 8.072], [0.773, 1.156, 12.439], [4.175, 6.342, 10.254], [4.621, 7.228, 5.781], [2.35, 2.831, 10.144], [8.967, 0.831, 7.46], [4.028, 8.841, 11.0], [6.622, 8.9, 11.063], [2.682, 3.092, 11.675], [7.81, 8.662, 7.077], [7.625, 8.585, 8.71], [8.31, 6.908, 10.746], [3.49, 7.325, 11.382], [7.939, 8.452, 10.27], [8.011, 5.58, 8.504], [2.859, 3.557, 6.043], [8.404, 7.239, 6.549], [6.742, 4.004, 13.562], [5.014, 1.647, 7.518], [1.772, 8.444, 14.852], [10.27, 2.513, 12.574], [6.356, 9.006, 6.445], [0.539, 3.223, 8.24], [4.599, 8.04, 8.244], [5.547, 2.221, 11.454], [9.584, 4.566, 10.765], [6.801, 5.43, 12.888], [5.016, 5.669, 6.195], [3.93, 6.607, 8.67], [5.613, 8.379, 16.388], [1.247, 7.391, 9.494], [3.498, 6.834, 12.89], [9.648, 1.973, 6.511], [4.716, 5.544, 7.772], [0.67, 0.569, 10.95], [10.43, 6.488, 9.228], [6.643, 5.344, 6.111], [5.637, 10.237, 9.034], [2.336, 6.854, 8.428], [2.965, 3.714, 7.654], [6.07, 1.26, 8.665], [5.179, 0.624, 11.552], [5.316, 9.767, 10.635], [10.417, 3.417, 6.721], [4.815, 8.59, 6.715], [0.344, 9.101, 14.356], [9.85, 0.458, 8.754], [9.228, 9.328, 10.696], [5.404, 0.508, 18.763], [1.619, 4.329, 12.02], [1.848, 7.236, 11.011], [3.967, 4.629, 5.448], [7.546, 1.38, 8.018], [0.984, 8.976, 9.32], [5.065, 0.652, 17.214], [3.644, 0.997, 6.93], [3.87, 9.921, 6.5], [9.304, 4.615, 6.491], [6.675, 2.744, 12.478], [1.226, 3.705, 5.739], [9.061, 5.799, 9.773], [10.438, 4.101, 12.09], [8.76, 9.914, 6.672], [3.258, 1.998, 5.683], [10.45, 10.068, 9.922], [4.459, 2.208, 16.907], [5.999, 2.329, 9.894], [5.533, 3.772, 14.667], [0.571, 10.49, 13.49], [2.073, 2.758, 8.606], [10.28, 7.844, 13.464], [3.187, 9.133, 22.731], [8.635, 3.78, 18.773], [10.42, 4.76, 19.301], [1.435, 8.019, 23.016], [9.931, 2.007, 18.447], [1.321, 7.624, 20.763], [1.45, 7.09, 17.327], [8.332, 9.831, 17.509], [7.205, 2.378, 18.45], [2.337, 5.388, 19.432], [5.05, 7.833, 20.945], [1.111, 8.598, 18.828], [2.327, 1.394, 17.32], [7.224, 4.71, 17.458], [10.186, 0.106, 24.119], [8.434, 4.204, 24.545], [4.933, 4.203, 24.552], [8.388, 7.656, 20.954], [8.437, 1.398, 24.494], [1.438, 9.458, 24.543], [7.532, 10.296, 20.411], [8.848, 1.869, 15.844], [2.442, 3.547, 17.621], [10.185, 9.134, 22.73], [8.434, 9.456, 24.545], [4.935, 6.646, 24.495], [3.187, 5.353, 24.121], [10.182, 1.356, 22.534], [3.187, 0.103, 24.122], [1.432, 6.648, 24.488], [4.84, 5.401, 20.067], [1.431, 1.399, 24.491], [10.487, 1.479, 20.31], [9.927, 6.304, 20.492], [4.441, 6.007, 16.614], [6.686, 0.104, 24.121], [3.188, 3.884, 22.73], [8.434, 2.768, 23.019], [7.774, 7.082, 15.67], [6.681, 3.885, 22.732], [3.187, 1.357, 22.539], [4.936, 9.454, 24.548], [6.404, 6.509, 16.994], [6.68, 6.607, 22.539], [1.644, 4.871, 15.349], [6.683, 9.135, 22.729], [5.029, 2.592, 20.86], [10.185, 6.606, 22.535], [8.434, 8.019, 23.019], [6.684, 5.353, 24.123], [3.342, 6.869, 20.34], [1.271, 2.855, 20.982], [9.854, 0.537, 16.932], [8.138, 5.185, 20.213], [8.359, 8.976, 19.334], [1.438, 4.206, 24.545], [3.187, 6.607, 22.537], [4.939, 1.397, 24.497], [3.685, 10.376, 16.804], [8.437, 6.645, 24.489], [1.169, 5.157, 17.721], [6.473, 6.407, 20.478], [10.186, 3.882, 22.73], [4.935, 8.017, 23.02], [1.437, 2.768, 23.017], [10.186, 5.354, 24.118], [8.608, 2.493, 20.676], [6.583, 1.494, 20.157], [3.123, 8.245, 18.863], [4.934, 2.766, 23.022], [6.684, 1.359, 22.537], [3.149, 3.317, 19.971], [10.26, 9.981, 19.718], [2.236, 1.849, 12.614], [3.372, 8.159, 16.564], [2.088, 1.347, 19.221], [0.884, 1.895, 15.932], [9.892, 7.494, 18.884], [10.064, 3.423, 15.204], [1.147, 10.101, 17.392], [1.503, 6.426, 13.705], [8.052, 3.779, 14.538], [6.86, 2.758, 16.249], [7.391, 8.922, 13.763], [6.904, 7.425, 18.735], [9.871, 4.334, 16.899], [7.317, 9.209, 15.628], [9.711, 9.555, 15.424], [8.185, 6.959, 13.465], [3.71, 4.16, 15.854], [10.091, 5.009, 13.382], [6.265, 0.542, 16.119]]}, "structure_after_r2SCAN": {"cell_angstrom": [10.5, 10.5, 30.0], "elements": "O Si O Si O O O Si O O Si Si O O Si Si O Si O Si O O O O O O Si O O Si Si O Si O O O O O O O O O Si O Si Si Si Si O O O O O O O O Si Si O O O O Si Si O O Si O O O O Si O O Hf O Hf O O O O O O O Hf Hf O Hf O O O O O O O O O O O Hf O Hf O O O Hf Hf O Hf O Hf O O O O Hf O O O O O Hf Hf Hf O Hf O Hf O O O O O Hf Hf O Hf Hf Hf O Hf O Hf O Sm O O Sm O O O Zr O Sm O Sm O O O Zr O Sm Sm O O", "tags": "100110101110011100010110001110011100100000011001011110001000101100111110121121111111111222122111222222212111222122212121222111112221211222211122111111111111111111111", "positions_angstrom": [[4.226, 3.186, 11.792], [8.084, 5.656, 6.875], [2.458, 1.23, 8.072], [0.687, 1.197, 12.408], [4.163, 6.344, 10.251], [4.621, 7.228, 5.781], [2.333, 2.806, 10.139], [8.967, 0.831, 7.46], [4.017, 8.843, 10.971], [6.614, 8.893, 11.052], [2.637, 3.086, 11.675], [7.81, 8.662, 7.077], [7.625, 8.585, 8.71], [8.301, 6.914, 10.727], [3.491, 7.333, 11.385], [7.938, 8.453, 10.27], [8.011, 5.58, 8.504], [2.859, 3.557, 6.043], [8.404, 7.239, 6.549], [6.579, 4.078, 13.478], [5.014, 1.647, 7.518], [1.543, 8.577, 14.78], [10.188, 2.533, 12.447], [6.356, 9.006, 6.445], [0.539, 3.223, 8.24], [4.599, 8.04, 8.244], [5.519, 2.216, 11.447], [9.548, 4.548, 10.688], [6.53, 5.458, 12.71], [5.016, 5.669, 6.195], [3.93, 6.607, 8.67], [5.444, 8.524, 16.393], [1.244, 7.391, 9.493], [3.482, 6.884, 12.898], [9.648, 1.973, 6.511], [4.716, 5.544, 7.772], [0.689, 0.561, 10.933], [10.43, 6.488, 9.228], [6.643, 5.344, 6.111], [5.637, 10.237, 9.034], [2.336, 6.854, 8.428], [2.965, 3.714, 7.654], [6.07, 1.26, 8.665], [5.162, 0.619, 11.548], [5.309, 9.768, 10.636], [10.417, 3.417, 6.721], [4.815, 8.59, 6.715], [0.098, 9.202, 14.316], [9.85, 0.458, 8.754], [9.22, 9.337, 10.684], [5.258, 0.558, 18.796], [1.574, 4.33, 11.979], [1.839, 7.236, 11.01], [3.967, 4.629, 5.448], [7.546, 1.38, 8.018], [0.984, 8.976, 9.32], [4.888, 0.771, 17.26], [3.644, 0.997, 6.93], [3.87, 9.921, 6.5], [9.304, 4.615, 6.491], [6.639, 2.753, 12.463], [1.226, 3.705, 5.739], [9.05, 5.812, 9.764], [10.387, 4.113, 12.026], [8.76, 9.914, 6.672], [3.258, 1.998, 5.683], [10.451, 10.067, 9.922], [4.273, 2.331, 17.004], [5.977, 2.328, 9.886], [5.353, 3.8, 14.547], [0.367, 10.587, 13.469], [2.073, 2.758, 8.606], [10.06, 7.961, 13.389], [2.923, 9.272, 22.72], [8.386, 3.936, 18.838], [10.176, 4.929, 19.297], [1.171, 8.158, 23.006], [9.653, 2.122, 18.438], [1.059, 7.754, 20.736], [1.179, 7.198, 17.28], [8.136, 10.002, 17.495], [6.949, 2.55, 18.499], [2.104, 5.567, 19.376], [4.792, 7.988, 20.927], [0.863, 8.718, 18.784], [2.124, 1.504, 17.327], [7.031, 4.897, 17.513], [9.922, 0.245, 24.109], [8.17, 4.342, 24.535], [4.669, 4.342, 24.542], [8.135, 7.819, 20.94], [8.173, 1.536, 24.484], [1.173, 9.596, 24.532], [7.504, 10.518, 20.452], [8.686, 1.976, 15.712], [2.178, 3.654, 17.61], [9.921, 9.272, 22.719], [8.17, 9.594, 24.534], [4.671, 6.785, 24.485], [2.923, 5.492, 24.111], [9.918, 1.495, 22.524], [2.923, 0.241, 24.111], [1.168, 6.786, 24.478], [4.596, 5.565, 20.048], [1.167, 1.538, 24.481], [10.19, 1.576, 20.323], [9.672, 6.475, 20.488], [4.279, 6.12, 16.558], [6.421, 0.243, 24.111], [2.924, 4.022, 22.72], [8.169, 2.906, 23.009], [7.6, 7.23, 15.729], [6.417, 4.023, 22.721], [2.923, 1.495, 22.529], [4.672, 9.593, 24.538], [6.206, 6.677, 17.027], [6.416, 6.746, 22.529], [1.358, 4.944, 15.313], [6.419, 9.274, 22.719], [4.828, 2.727, 20.868], [9.921, 6.744, 22.524], [8.17, 8.158, 23.008], [6.42, 5.491, 24.113], [3.088, 7.026, 20.337], [0.971, 2.959, 20.961], [9.655, 0.696, 16.902], [7.892, 5.35, 20.244], [8.137, 9.135, 19.317], [1.174, 4.344, 24.534], [2.922, 6.745, 22.527], [4.675, 1.536, 24.487], [3.507, 10.522, 16.822], [8.172, 6.783, 24.478], [0.917, 5.281, 17.723], [6.222, 6.567, 20.482], [9.922, 4.02, 22.719], [4.671, 8.155, 23.01], [1.173, 2.906, 23.007], [9.922, 5.492, 24.108], [8.36, 2.671, 20.689], [6.37, 1.612, 20.19], [2.868, 8.375, 18.843], [4.67, 2.905, 23.011], [6.42, 1.497, 22.527], [2.921, 3.445, 19.967], [10.066, 10.103, 19.67], [2.161, 1.864, 12.624], [3.148, 8.297, 16.517], [1.826, 1.418, 19.199], [0.708, 2.038, 15.911], [9.629, 7.644, 18.859], [9.925, 3.574, 15.189], [0.931, 10.211, 17.321], [1.354, 6.545, 13.629], [7.896, 4.047, 14.476], [6.705, 2.916, 16.24], [7.134, 9.011, 13.761], [6.672, 7.604, 18.75], [9.628, 4.423, 16.885], [7.127, 9.359, 15.624], [9.478, 9.662, 15.385], [7.938, 6.987, 13.503], [3.496, 4.241, 15.802], [9.997, 5.041, 13.271], [6.06, 0.666, 16.133]]}, "notes_on_the_results": {"known_limit": "Where our DFT code holds a lanthanide's 4f shell in the core, it uses pslibrary's PAW files with an added f projector. That projector was set by agreement with VASP, so a repeat in VASP isn't wholly independent. "}, "run_times": ["melt and quench of 2 cells with the learned potential PET-MAD, 64 runs (165 atoms): 2,221 to 6,675 s each on 4 vCPUs (AMD EPYC, Intel Xeon).", "r²SCAN relaxation in our DFT code, 128 runs (165 atoms): 161 to 1,222 s each on 16 vCPUs (AMD EPYC, Intel Xeon).", "HSE06 single point in our DFT code, 4 runs (165 atoms): 526 to 1,057 s each on 16 vCPUs (AMD EPYC, Intel Xeon)."]}